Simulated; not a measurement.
{"formula": "PdCrS2", "space_group": "P6_3/mmc", "property": "Bader charges", "method": {"name": "r²SCAN, with Bader's analysis of the density", "program": "our DFT code", "known_error": "In our tests on over 100 crystals, our DFT code's and VASP's mean charges of an element differed by 0.01 e in the median, and by about 0.3 e at most, in perchlorates, where our DFT code's match a calculation with all the electrons."}, "notes": ["A Bader charge is not an oxidation state: in a salt it's usually smaller, and in an alloy it also counts how the atoms share the space.", "Our own script averages the atoms' charges, and gives any maximum of the density on a bond between two like atoms of a non-metal or metalloid to those atoms.", "Electrons between the atoms, as in an electride, count as an atom's unless the density has a maximum there.", "The remaining notes are on the crystal's structure and ground state.", "Without a U, r²SCAN can turn an insulating sulfide or selenide with moments into a metal, as r²SCAN did GaV₄S₈ in our tests, though most such metals had no gap in HSE06 either.", "r²SCAN can give a metal moments that are too large, or that the real one lacks, and can choose the wrong order."], "caution": "The crystal's structure or ground state is in some doubt; see the notes after the results.", "structure": {"cell": {"a": 3.189, "c": 14.827}, "sites": [["Pd", "2a", 0, 0, 0], ["Cr", "2c", "1/3", "2/3", 0.25], ["S", "4e", 0, 0, 0.1536]], "relaxed_in": "r²SCAN", "starting_structure": "a calculated one from the Alexandria database"}, "values": {"mean_charges_e": {"Pd": 0.16, "Cr": 1.28, "S": -0.72}, "mean_basin_volumes_Å3": {"Pd": 20.1, "Cr": 9.1, "S": 18.1}}, "ground_state": {"method": "r²SCAN", "program": "our DFT code", "energy_above_hull_meV_per_atom": 216, "magnetic_order": "antiferromagnetic"}, "notes_on_the_results": {"notes": ["The remaining notes are on the crystal's structure and ground state.", "In its magnetic order, a distortion strains the crystal by up to 0.9% and shifts atoms by up to 0.03 Å, which is averaged out in the structure that is given."]}, "run_times": {"this_property": ["Our DFT code, r²SCAN single point with Bader charges (16 atoms, 512 k-points, spin-polarised): 53 s on 16 vCPUs (AMD EPYC)."]}}